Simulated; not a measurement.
{"formula": "CrTa4S8", "space_group": "P6_3/mmc", "property": "magnetic moments under pressure", "method": {"name": "r²SCAN, from cells of slightly less and more volume with the shape and atoms relaxed, at 0 K", "program": "dft", "known_error": "In our tests of r²SCAN on three strongly magnetic metals, the net moment's fall with pressure was within 12% of the measured one in two of them, but three times too small in YFe₂, and in 29 crystals whose d ln m/d ln V was 1 or more, another meta-GGA found no magnetic order in half, and typically differed by a factor of two in the rest."}, "notes": ["The values leave out spin–orbit coupling.", "The remaining notes are on the crystal's structure and ground state.", "Without a U, r²SCAN can turn an insulating sulfide or selenide with moments into a metal, as r²SCAN did GaV₄S₈ in our tests, though most such metals had no gap in HSE06 either.", "r²SCAN can give a metal moments that are too large, or that the real one lacks, and can choose the wrong order."], "values": {"log_moment_slope_with_log_volume": 1.47, "hydrostatic_bulk_modulus_GPa": 81.2}, "structure": {"cell": {"a": 6.644, "c": 12.163}, "sites": [["Cr", "2a", 0, 0, 0], ["Ta", "2b", 0, 0, 0.25], ["Ta", "6h", 0.4936, 0.9872, 0.25], ["S", "4f", "1/3", "2/3", 0.1186], ["S", "12k", 0.1668, 0.3336, 0.6221]], "relaxed_in": "r²SCAN", "starting_structure": "a guess, made by putting other elements into another crystal's structure, and relaxing or resizing it with learned potentials"}, "ground_state": {"method": "r²SCAN", "program": "dft", "energy_above_hull_meV_per_atom": 0, "magnetic_order": "antiferromagnetic"}, "notes_on_the_results": {"notes": ["With 2% less and more volume (steps of 0.02 in ln V), and the shape and atoms relaxed, in the same magnetic order, the pressure changes by +1.72 and −1.52 GPa, which is a bulk modulus of 81.2 GPa. Each 1% of volume changes a by 0.23% and c by 0.55%.", "The integral of the spin density's size, which is 0.30 μB per atom, changes by −2.90% when squeezed and by +2.98% when stretched, so d ln m/d ln V is 1.47."]}, "run_times": {"this_property": ["r²SCAN relaxation in a fixed cell, 6 runs (52 atoms, 108 k-points, spin-polarised): from 65 s (1 step) to 2.6 min (3 steps) on 16 vCPUs, summing to 12 min."]}}